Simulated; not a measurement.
{"formula": "SrSnO3", "space_group": "Imma", "property": "point defect", "of": {"defect": "O vacancy", "site": ["O", "8g", 0.25, 0.0402, 0.25]}, "method": {"name": "DD-RSH-CAM supercell at one k-point, with the atoms relaxed from where r²SCAN left them after a search in PBEsol, and corrected for its size, with r²SCAN's changes of energy in a larger supercell of 130 atoms", "program": "VASP 6.6.1, with our DFT code for the band gap and the permittivities, and pydefect 0.10.1 for the correction", "known_error": "Seven anion vacancies' levels were 0.2 eV from measured ones on average; those tests had no larger supercell and no relaxation in the hybrid."}, "notes": ["An element's sites are numbered in the order in which the structure lists them.", "The remaining notes are on the crystal's structure and ground state.", "The gap in r²SCAN is typically 20 to 30% too narrow, by our tests."], "caution": "Some of these results are doubtful; see the notes after them.", "values": {"host_band_gap_eV": 4.81, "stable_charges": [2, 1, 0], "further_charges_may_be_stable": true, "transition_levels": [{"charges": "+2/+1", "above_valence_band_eV": 3.71, "below_conduction_band_eV": 1.11}, {"charges": "+1/0", "above_valence_band_eV": 3.75, "below_conduction_band_eV": 1.06}], "capture_of_a_carrier": {"charge_before": 1, "captures": "hole", "zero_phonon_line_eV": 3.71, "relaxation_energy_eV": 1.04, "mean_phonon_energy_meV": 51, "huang_rhys_factor": 20.4, "classical_barrier_to_nonradiative_capture_eV": 1.71, "emission_peak_if_radiative_eV": 2.67, "emission_width_at_300_K_eV": 0.62}}, "structure": {"cell": {"a": 5.717, "b": 8.051, "c": 5.763}, "sites": [["Sr", "4e", 0, 0.25, 0.4927], ["Sn", "4a", 0, 0, 0], ["O", "4e", 0, 0.25, 0.9268], ["O", "8g", 0.25, 0.0402, 0.25]], "relaxed_in": "r²SCAN", "starting_structure": "a calculated one from the Materials Project"}, "ground_state": {"method": "r²SCAN", "program": "our DFT code", "energy_above_hull_meV_per_atom": 0, "magnetic_order": "none"}, "notes_on_the_results": {"notes": ["The perfect crystal gains by a distortion that a defect or a carrier set off in another calculation, so it is probably unstable at 0 K, and these numbers are for the undistorted form.", "Charges from +2 to 0 were calculated, in a supercell of 60 atoms whose images lie 9.9 Å apart. There, at one mean-value k-point, away from Γ, VASP relaxed 13 defect structures with PBEsol, and then, with r²SCAN, the best at each charge that the defect held. A relaxation stops, often at its first step in the second functional, once it is predicted to gain under 4 meV more in the first or 8 meV in the second, and that gain is counted. One that runs out of steps may have up to 50 meV left. The size correction (after Kumagai and Oba) uses a static permittivity of 13 to 22 by axis. Each of two sites of O had its own search through the charges. The numbers here are for the site O2, on which the defect costs least in r²SCAN, to within 0.1 eV, in mid-gap.", "VASP then relaxed the perfect cell and three of the defect's structures in DD-RSH-CAM, on the same lattice. The perfect cell's atoms moved by up to 0.01 Å, which gained 0.02 eV, and the defect's structures were given the same moves beforehand. The valence-band top is the perfect cell's highest level, moved by r²SCAN's step from its k-point to the true top. The gap of 4.81 eV is DD-RSH-CAM's by our DFT code on r²SCAN's structure, plus the 0.02 eV by which relaxing widened it at the cell's k-point. These values leave out spin–orbit coupling, which hardly changes the ground state's gap. DD-RSH-CAM's share of exact exchange falls from 100% at short range to 25% at long range, which is the inverse of the crystal's electronic permittivity, and is half way between at 0.3 Å.", "With r²SCAN, VASP also relaxed the states that are stable or nearly so in a larger supercell, of 130 atoms whose images lie 12.7 Å apart, and corrected them likewise. That changed their energies by −0.03 eV at +2, 0.00 eV at +1 and +0.01 eV at 0. DD-RSH-CAM wasn't run in that cell, and its energies at those charges are given the same changes.", "As the Fermi level rises through the gap, the defect's charge goes from +2 to +1, then 0. (+2/+1) lies 3.71 eV above the valence-band top and 1.11 eV below the conduction-band bottom. (+1/0) lies 3.75 eV above the valence-band top and 1.06 eV below the conduction-band bottom. No negative state was found to be stable in the gap.", "Counting from the valence-band top, the study from r²SCAN's energies, in HSE06's gap of 3.5 eV, has (+2/+1) at 2.70 eV; (+1/0) at 2.73 eV. That puts (+2/+1) 0.77 eV and (+1/0) 0.74 eV below HSE06's conduction-band bottom.", "At a charge of +2, its 2 nearest Sn (at first 2.05 Å away) move about 0.2 Å outwards. At a charge of +1, with one unpaired electron and 54% of the atoms' spin on two Sn and four O, its 2 nearest Sn (at first 2.05 Å away) move about 0.05 Å outwards. At a charge of 0, its 2 nearest Sn (at first 2.05 Å away) move about 0.1 Å inwards.", "The defect's own relaxation in DD-RSH-CAM gained 0.05 eV at +2, 0.06 eV at +1 and 0.05 eV at 0.", "At a charge of +1 the defect can capture a hole from the valence-band top, which frees 3.71 eV. The atoms then move, by 3.1 amu^½ Å in mass-weighted distance, and give 1.04 eV to phonons, so the emission peaks at 2.67 eV. Of that relaxation, 0.38 eV is the correction for the cell's size, mostly for the ions' polarisation beyond it. The motion and its forces are only those within the cell. By the forces that set off that motion, the phonons' mean energy is 51 meV, and so the Huang–Rhys factor is 20. That makes the band 0.54 eV wide at half its height in the cold, and 0.62 eV at 300 K. The two states' parabolas cross 1.7 eV up, which is the classical barrier to capture without light. Any error in DD-RSH-CAM's gap passes into these energies. Stiff modes rule the phonons' mean energy, so the Huang–Rhys factor is a lower bound. This hybrid's light wasn't checked against measurement.", "No run was made at a negative charge, since the search stops where PBEsol shows no level of the defect's own for more electrons, so such a state isn't ruled out.", "The levels on the other site are only for information, and are from r²SCAN's energies in the first supercell, counted from HSE06's valence-band top. On O1 it costs 0.09 eV more in mid-gap, and has (+2/+1) at 2.62 eV; (+1/0) at 2.69 eV.", "The charge +1 is stable by only 0.02 eV, which is within this method's error, so it may not be stable at all. In our tests on nine oxides of Zn, Cd or main-group metals, DD-RSH-CAM's gap was always wider than the measured one, by 0.7 eV on average. So this gap may be too wide, and levels may lie nearer one edge or both than is given.", "Another form of this crystal is 4 meV per atom lower, so this one may be unstable to a distortion that this supercell can't hold."]}, "run_times": {"this_property": ["Our DFT code, r²SCAN DFPT permittivity and Born charges with their ground state (10 atoms, 5×5×5 k-mesh, further k-points of its own for the field's response): 14 s on 16 vCPUs (AMD EPYC).", "Our DFT code, RPA@r²SCAN dielectric matrix at one q-point with its ground state (10 atoms, 4 k-points, 1,191 empty bands, 150 eV screening cutoff): 16 s on 16 vCPUs (AMD EPYC).", "Our DFT code, DD-RSH-CAM single point (10 atoms, 4×4×4 k-mesh): 27 s on 16 vCPUs (AMD EPYC).", "Our DFT code, DD-RSH-CAM's screened stand-in single point with band energies (10 atoms, 4×4×4 k-mesh, bands at 1 k-point): 30 s on 16 vCPUs (AMD EPYC).", "Our DFT code, r²SCAN single point (10 atoms, 4×4×4 k-mesh): 7 s on 4 vCPUs (AMD EPYC).", "Our DFT code, HSE06 single point with band energies (10 atoms, 4×4×4 k-mesh, bands at 1 k-point): 32 s on 16 vCPUs (AMD EPYC).", "Our DFT code, r²SCAN single point with band energies (10 atoms, 5×5×5 k-mesh, bands at 4 k-points): 8 s on 4 vCPUs (AMD EPYC).", "Our DFT code, r²SCAN DFPT Γ-point phonons, permittivity and Born charges with their ground state (10 atoms, 5×5×5 k-mesh, further k-points of its own for the field's response): 25 s on 16 vCPUs (AMD EPYC).", "pydefect, finite-size charge corrections, 18 runs: 2 to 3 s each on 4 vCPUs (AMD EPYC), summing to 44 s.", "Its runs, timed or not, include those on the perfect crystal, and the semilocal search for the defect's structures."]}}